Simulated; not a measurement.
{"formula": "CaMgZn", "space_group": "Pbcm", "property": "optical response and colour of a metal", "method": {"name": "r²SCAN", "program": "dft", "known_error": "In our tests on 21 metals, its reflectance near 633 nm missed the measured one by 4 percentage points in the median, but by 19 to 28 in copper, TiN and AuAl₂, and in an earlier test by 38 in VN."}, "notes": ["The spectrum is that of independent particles, without local fields or spin–orbit coupling. The free electrons' damping isn't calculated, but taken as 0.1 eV. The transitions between bands are smeared by 0.1 eV, and their lifetimes, which would smooth peaks and dips, are left out.", "A reflectance is a flat surface's at normal incidence, and the colour is that of its mirror reflection in daylight. They and ε are means over polarisations. The film is free-standing and has that mean ε, and the sunlight is AM1.5G. The sphere is far smaller than the wavelength, and a value for a range is a mean over photon energy.", "The lowest plasmon is taken as the first energy at which ε₁ rises through zero with an ε₂ under 2, or under 5 if that zero is sharp. The strongest peak of energy loss can lie far higher. Over 8 eV ε₁ often grazes zero, so the plasmon can be many eV wide, and another zero could have counted. Its energy hasn't been tested against measurement."], "values": {"unscreened_plasma_energy_of_free_electrons_eV": 3.74, "least_unscreened_plasma_energy_over_polarisations_eV": 3.44, "polarisation_of_plasmon_and_onset": "along b", "lowest_plasmon_eV": 10.81, "interband_onset_eV": null, "reflectance_percent": {"450 nm": 74, "550 nm": 76, "633 nm": 75, "650 nm": 76}, "permittivity_at_633_nm": {"ε1": -16, "ε2": 11}, "interband_ε2": {"0.5 eV": 105, "0.75 eV": 64, "1 eV": 43, "1.25 eV": 39, "1.5 eV": 24, "2 eV": 10, "3 eV": 3.9, "5 eV": 3.1}, "plasmonic_quality_−ε1/ε2_at_633_nm": 1.5, "colour_CIELAB": {"L*": 90, "a*": -1, "b*": 1, "C*": 2}, "sunlight_absorbed_by_an_opaque_piece_percent": 24, "daylight_through_a_10_nm_film_percent": 35, "width_of_hyperbolic_range_eV": 0.0, "absorption_of_a_small_sphere_in_water_um2_per_um3": {"400 to 700 nm": 24, "700 to 1350 nm": 3.2}, "mean_interband_ε2_from_800_to_2500_nm": 50}, "structure": {"cell": {"a": 5.947, "b": 8.35, "c": 5.941}, "sites": [["Ca", "4d", 0.148, 0.1006, 0.25], ["Mg", "4c", 0.6319, 0.25, 0], ["Zn", "4d", 0.346, 0.4589, 0.25]], "relaxed_in": "r²SCAN", "starting_structure": "a calculated one from the Alexandria database"}, "ground_state": {"method": "r²SCAN", "program": "dft", "energy_above_hull_meV_per_atom": 25, "magnetic_order": "none"}, "notes_on_the_results": {"notes": ["The free electrons' plasma energy is 3.74 eV (3.4 along a, 4.3 along b and 3.5 along c). The plasmon is given for light polarised along b, where the crystal conducts best. With the transitions between bands, the lowest plasmon lies at 10.81 eV, where that polarisation's ε₁ rises through zero and ε₂, with the free electrons' part, is 0.20.", "Up to 8 eV, the mean ε₂ of the transitions between bands has a local peak of 3.6 at 5.3 eV. For light polarised along b, the ε₂ of the transitions between bands is already over 1 at 0.3 eV, the lowest energy that is looked at, so no onset is given. A clear window, in which it stays under 1 just above the plasmon, is looked for only where the plasmon lies under 5 eV.", "At 633 nm, by axis, ε is −7.1 + 11i along a, −17 + 7.9i along b and −24 + 13i along c. Depending on the polarisation, it reflects 61% along a, 83% along b and 83% along c, a contrast of 22 points.", "Between 0.5 and 5 eV, a small sphere of it in water absorbs with its most prominent peak at 4.03 eV, where its cross-section for each volume is 151 μm² per μm³ and ε is −3.6 + 1.8i for the polarisation that absorbs most. The sphere's plasmon needs ε₁ near −3.5 and a small ε₂.", "From 0.66 eV to 0.74 eV, ε₁ is negative for one polarisation and positive for another. But to count as hyperbolic it has to be larger in size than ε₂ in both, and no such range is 0.05 eV wide. Within that stretch it comes nearest at 0.70 eV, where ε is −52 + 47i along a, −70 + 91i along b and 1.8 + 78i along c.", "The remaining notes are on the crystal's structure and ground state.", "Another structure of this formula, one from Alexandria in space group Pnma, lies 8 meV per atom below the crystal."]}, "run_times": {"this_property": ["r²SCAN single point with independent-particle optics (12 atoms, 200 k-points, 100-point k-mesh for the optics, 168 bands, k·p interpolation between the k-points): 2.6 min on 4 vCPUs (Intel Xeon)."]}}